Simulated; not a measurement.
{"material": "BaGeO₃/Ba₀.₅Ca₀.₅TiO₃ on BaGeO₃(001)", "family": "junctions of perovskite oxides", "design": {"substrate": "BaGeO3", "face": "001", "first": "BaGeO3", "second": "Ba0.5Ca0.5TiO3"}, "method": "PAW at 520 eV. Each layer is relaxed in r²SCAN as a strained bulk crystal. Its band edges are those of a dielectric-dependent hybrid, which is PBE0 with its share of exact exchange set once to the inverse of the layer's electronic permittivity in r²SCAN. r²SCAN adds the shifts from a finer k-mesh and from spin–orbit coupling. The potentials at the atoms of an r²SCAN superlattice line up the two layers, whose middles are held while the interfaces relax, and the barriers are the mean of its two interfaces'.", "check_against_measurements": {"summary": "The barrier for holes was compared with five measured junctions (Schafranek et al., 2011; Treske et al., 2015; Baniecki et al., 2017; Kim et al., 2019; Hoffmann et al., 2026), which are too few for a verdict. Two of the five are photoemission values that their authors think 0.3 and 0.4 eV too small, and two more junctions were left out since laboratories disagree. Its mean error was 0.58 eV in a value, more than the measured values' mean size of 0.34 eV, and 0.43 eV in a change between two junctions, which beats predicting no change (0.73 eV) only through one of the five. Two barriers calculated as 1.1 eV were measured as 0.16 and 0.30 eV, and one calculated as −0.54 eV as 0.15 eV. HSE06, which hadn't been chosen beforehand, did better on the same five, with 0.37 eV in a value and 0.16 eV in a change. The barrier for electrons did worse than predicting no change, with a mean error of 1.2 eV on six junctions, whose values were derived from valence offsets and gaps, or from tunnelling fits that their authors call underestimates (Kim et al., 2017 and 2019; Cho et al., 2021). Alloys and the gaps are unchecked.", "properties": {"barrier for holes": {"bar": "missed, with too few cases, an error in a change of 0.43 eV, against a bar of 0.35 and 0.73 for predicting no change, and an error in a value of 0.58 eV, against a bar of 0.17", "least_change_taken_as_resolved": "0.75 eV"}}, "failed": {"barrier for electrons": "an error in a change of 0.83 eV, against a bar of 0.13 and 0.27 for predicting no change"}}, "no_result": "A layer has next to no gap in r²SCAN, so it has no permittivity to set the hybrid by.", "run_times": ["r²SCAN relaxation of a strained layer in the DFT code, 4 runs (20 atoms): 23 to 40 s each on 16 vCPUs (AMD EPYC, Intel Xeon).", "r²SCAN bands and permittivity of a strained layer in the DFT code, with no result: 7 s on 16 vCPUs (AMD EPYC).", "r²SCAN bands and permittivity of a strained layer in the DFT code (20 atoms): 298 s on 16 vCPUs (Intel Xeon).", "r²SCAN relaxation of the superlattice (120 atoms): 550 s on 16 vCPUs (Intel Xeon)."]}